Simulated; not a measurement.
{"formula": "Zr2RuRh", "space_group": "P4/mmm", "property": "optical response and colour of a metal", "method": {"name": "r²SCAN", "program": "dft", "known_error": "In our tests on 21 metals, its reflectance near 633 nm missed the measured one by 4 percentage points in the median, but by 19 to 28 in copper, TiN and AuAl₂, and in an earlier test by 38 in VN."}, "notes": ["The spectrum is that of independent particles, without local fields or spin–orbit coupling. The free electrons' damping isn't calculated, but taken as 0.1 eV. The transitions between bands are smeared by 0.1 eV, and their lifetimes, which would smooth peaks and dips, are left out.", "A reflectance is a flat surface's at normal incidence, and the colour is that of its mirror reflection in daylight. They and ε are means over polarisations. The film is free-standing and has that mean ε, and the sunlight is AM1.5G. The sphere is far smaller than the wavelength, and a value for a range is a mean over photon energy. The dip is the lowest clear local minimum from 390 to 750 nm, and its place is only rough.", "The lowest plasmon is taken as the first energy at which ε₁ rises through zero with an ε₂ under 2, or under 5 if that zero is sharp. The strongest peak of energy loss can lie far higher. Over 8 eV ε₁ often grazes zero, so the plasmon can be many eV wide, and another zero could have counted. Its energy hasn't been tested against measurement."], "structure": {"cell": {"a": 4.615, "c": 3.28}, "sites": [["Zr", "2e", 0, 0.5, 0.5], ["Ru", "1a", 0, 0, 0], ["Rh", "1c", 0.5, 0.5, 0]], "relaxed_in": "r²SCAN", "starting_structure": "a calculated one from the Alexandria database"}, "values": {"unscreened_plasma_energy_of_free_electrons_eV": 5.63, "least_unscreened_plasma_energy_over_polarisations_eV": 5.56, "polarisation_of_plasmon_and_onset": "none, as they are those of the mean ε", "lowest_plasmon_eV": 11.52, "interband_onset_eV": null, "reflectance_percent": {"450 nm": 43, "550 nm": 44, "633 nm": 49, "650 nm": 50}, "permittivity_at_633_nm": {"ε1": 1.1, "ε2": 16}, "dip_in_reflectance": {"wavelength_nm": 470, "reflectance_percent": 43}, "interband_ε2": {"0.5 eV": 63, "0.75 eV": 30, "1 eV": 23, "1.25 eV": 18, "1.5 eV": 18, "2 eV": 15, "3 eV": 16, "5 eV": 13}, "colour_CIELAB": {"L*": 73, "a*": 3, "b*": 2, "C*": 3}, "sunlight_absorbed_by_an_opaque_piece_percent": 43, "daylight_through_a_10_nm_film_percent": 30, "width_of_hyperbolic_range_eV": 0.0, "absorption_of_a_small_sphere_in_water_um2_per_um3": {"400 to 700 nm": 13, "700 to 1350 nm": 6.7}, "mean_interband_ε2_from_800_to_2500_nm": 27}, "ground_state": {"method": "r²SCAN", "program": "dft", "energy_above_hull_meV_per_atom": 48, "magnetic_order": "none"}, "notes_on_the_results": {"notes": ["The free electrons' plasma energy is 5.63 eV (5.6 across c and 5.8 along c). The mean ε₁ first rises through zero at 1.72 eV, but with an ε₂ of 18 that is too damped to count as a plasmon. The lowest zero that is sharp, or has little loss, is the plasmon at 11.52 eV.", "Up to 8 eV, the mean ε₂ of the transitions between bands has a local peak of 22 at 3.8 eV. It is already over 1 at 0.3 eV, the lowest energy that is looked at, so no onset is given. A clear window, in which it stays under 1 just above the plasmon, is looked for only where the plasmon lies under 5 eV.", "The absorption of a small sphere of it in water has no strong, clear peak between 0.5 and 5 eV, but rises to 40 μm² per μm³ by 5 eV. The sphere's plasmon needs ε₁ near −3.5 and a small ε₂.", "From 1.56 eV to 1.93 eV, ε₁ is negative for one polarisation and positive for another. But to count as hyperbolic it has to be larger in size than ε₂ in both, and no such range is 0.05 eV wide. Within that stretch it comes nearest at 1.76 eV, where ε is −1.8 + 18i across c and 3.8 + 18i along c."]}, "run_times": {"this_property": ["r²SCAN single point with independent-particle optics (4 atoms, 882 k-points, 441-point k-mesh for the optics, 73 bands, k·p interpolation between the k-points): 44 s on 4 vCPUs (Intel Xeon)."]}}